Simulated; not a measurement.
{"formula": "AgNi3(HPO4)2(PO4)", "space_group": "C2/c", "property": "effective masses", "method": {"name": "r²SCAN+U without spin–orbit coupling or phonons, as the bare bands' conductivity masses, averaged over each edge's carriers at 300 K", "program": "The DFT code and BoltzTraP2 26.3.1"}, "notes": ["A carrier's mass is the harmonic mean over directions.", "The distance to the next band is the least at one k-point, among the states within 0.1 eV of the edge.", "The masses are averaged over magnetic domains.", "A density-of-states mass is that of one band with both spins which would hold as many carriers.", "The moments are held in their order, which a real crystal may have lost at 300 K. Another order, even of nearly the same energy, can halve or double a heavy mass.", "Values are capped at 50 mₑ. A heavier mass is only rough, and the interpolation's noise can make it far too light.", "These masses can depend strongly on the U, and with the same U two codes differed by a quarter in one of our tests. Real carriers in such a crystal may hop as small polarons, which are left out.", "Coordinates of k are in the reciprocal axes of the conventional cell.", "The remaining notes are on the crystal's structure and ground state.", "In our tests on oxides of divalent Mn or Ni, the gap in r²SCAN with a U was mostly too narrow, by up to 1.8 eV.", "r²SCAN+U can choose the wrong magnetic order, or give one to a crystal that really has none."], "caution": "Some of these results are doubtful; see the notes after them.", "structure": {"cell": {"a": 11.81, "b": 12.11, "c": 6.454, "beta": 113.85}, "sites": [["Ag", "4e", 0, 0.041, 0.25], ["Ni", "4e", 0, 0.7256, 0.25], ["Ni", "8f", 0.2121, 0.1631, 0.6225], ["H", "8f", 0.1144, 0.4898, 0.8093], ["P", "4e", 0, 0.318, 0.25], ["P", "8f", 0.2212, 0.1127, 0.1129], ["O", "8f", 0.0354, 0.2433, 0.4637], ["O", "8f", 0.1083, 0.3931, 0.266], ["O", "8f", 0.1374, 0.4059, 0.8435], ["O", "8f", 0.1572, 0.173, 0.8864], ["O", "8f", 0.1623, 0.0004, 0.6042], ["O", "8f", 0.2179, 0.181, 0.3089]], "relaxed_in": "r²SCAN+U (U = 2.4 eV on Ni)", "starting_structure": "a measured one from the Crystallography Open Database"}, "values": {"electron_mass_mₑ": 27, "electron_masses_by_direction_mₑ": {"at 8° from the normal to the bc plane": 12, "at 8° from c": "over 50", "along b": "over 50"}, "electron_density_of_states_mass_mₑ": 13, "effective_density_of_conduction_states_at_300_K_per_cm3": 1.2e+21, "conduction_bottom_at": "near k = (0.36, 0.03, −0.23)", "distance_to_the_next_conduction_band_of_its_spin_eV": 0.0, "distance_to_the_conduction_bottom_of_the_other_spin_eV": 0.35, "hole_mass_mₑ": 13, "hole_masses_by_direction_mₑ": {"at 14° from a": 8.6, "at 14° from the normal to the ab plane": 11, "along b": "over 50"}, "hole_density_of_states_mass_mₑ": 8.2, "effective_density_of_valence_states_at_300_K_per_cm3": 5.9e+20, "valence_top_at": "zone-boundary point k = (0.5, 0.5, 0)", "distance_to_the_next_valence_band_of_its_spin_eV": 0.0, "distance_to_the_valence_top_of_the_other_spin_eV": 0.02}, "ground_state": {"method": "r²SCAN+U", "program": "dft", "energy_above_hull_meV_per_atom": 0, "magnetic_order": "ferrimagnetic", "kind_of_order_is_decided_in_this_method": false}, "notes_on_the_results": {"notes": ["Electrons, whose edge lies at a point near k = (0.36, 0.03, −0.23): 12.0 mₑ at 8° from the normal to the bc plane, 50 at 8° from c and 130 along b, with a harmonic mean of 27.0. Their density-of-states mass, that of one band with both spins which would hold as many carriers as all their valleys do, is 13.1 mₑ. At the edge's own wavevector, the next band of its spin lies 0.10 eV higher. Among the states within 0.1 eV of the edge, that vertical distance falls to zero. The other spin's edge lies about 0.35 eV higher.", "Holes, whose edge lies at the zone-boundary point k = (0.5, 0.5, 0): 8.58 mₑ at 14° from a, 10.9 at 14° from the normal to the ab plane and 56 along b, with a harmonic mean of 13.3. Their density-of-states mass, that of one band with both spins which would hold as many carriers as all their valleys do, is 8.24 mₑ. At the edge's own wavevector, the next band of its spin lies 0.10 eV lower. Among the states within 0.1 eV of the edge, that vertical distance falls to zero. The other spin's edge lies about 0.02 eV lower.", "The remaining notes are on the crystal's structure and ground state.", "The magnetic order is undecided, since the lowest states are too close to rank with confidence.", "The gap depends on the order: in r²SCAN+U and on the same k-points, another state, with opposed spins and no net moment, has a gap that is 0.06 eV wider."], "on_the_method": {"known_error": "We have no test on magnets or on bands as narrow as its electrons' and holes', whose masses depend strongly on the functional and the U, and whose real carriers often hop as small polarons."}}, "run_times": {"this_property": ["r²SCAN+U single point with band energies, 9 runs (42 atoms, 96 k-points, spin-polarised): from 39 s (bands at 7 k-points) to 2.6 min (bands at 160 k-points) on 16 vCPUs, summing to 17 min.", "BoltzTraP2, band interpolation and Boltzmann transport (42 atoms, 11 bands, 321 irreducible k-points): 4 s on 4 vCPUs (AMD EPYC).", "Together these used 4.5 vCPU-hours."]}}